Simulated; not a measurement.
{"formula": "Cu6GaGe", "space_group": "P-6m2", "property": "Bader charges", "method": {"name": "r²SCAN, with Bader's analysis of the density", "program": "our DFT code", "known_error": "In our tests on over 100 crystals, our DFT code's and VASP's mean charges of an element differed by 0.01 e in the median, and by about 0.3 e at most, in perchlorates, where our DFT code's match a calculation with all the electrons."}, "notes": ["A Bader charge is not an oxidation state: in a salt it's usually smaller, and in an alloy it also counts how the atoms share the space.", "Our own script averages the atoms' charges, and gives any maximum of the density on a bond between two like atoms of a non-metal or metalloid to those atoms.", "Electrons between the atoms, as in an electride, count as an atom's unless the density has a maximum there."], "structure": {"cell": {"a": 5.212, "c": 4.169}, "sites": [["Cu", "3j", 0.5021, 0.4979, 0], ["Cu", "3k", 0.8321, 0.1679, 0.5], ["Ga", "1a", 0, 0, 0], ["Ge", "1d", "1/3", "2/3", 0.5]], "relaxed_in": "r²SCAN", "starting_structure": "a calculated one from the Alexandria database"}, "values": {"mean_charges_e": {"Cu": -0.02, "Ga": 0.2, "Ge": -0.09}, "mean_basin_volumes_Å3": {"Cu": 11.7, "Ga": 13.0, "Ge": 14.8}}, "ground_state": {"method": "r²SCAN", "program": "our DFT code", "energy_above_hull_meV_per_atom": 16, "magnetic_order": "none"}, "run_times": {"this_property": ["Our DFT code, r²SCAN single point with Bader charges (8 atoms, 1,200 k-points): 46 s on 4 vCPUs (AMD EPYC)."]}}